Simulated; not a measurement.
{"material": "Cmce Ga(111) on P-3m1 TiSe₂(0001)", "family": "joints between two conductors", "design": {"substrate": "TiSe2", "film": "Ga", "fit": 1}, "method": "One abrupt interface between two stoichiometric slabs in vacuum, at 0 K, with the film strained to the substrate. Indices are on the axes of each space group's standard setting. Each crystal was relaxed beforehand in r²SCAN+rVV10 in VASP. The learned potential PET-MAD ranked its faces and endings, and with D3 chose the arrangement, and but for magnetic metals and some other magnets set the film's thinning and inner displacements and each slab's far face, which DFT holds as they are. r²SCAN+rVV10 in our DFT code (PAW, 480 eV, dipole correction) relaxed up to 6 Å on each side of the interface, and the same atoms of each slab alone, for up to three pairs of endings. The values are those of the pair with the highest work of separation less the cost of its two cuts, which is the potential's less what the bare slabs gain in DFT.", "check_against_measurements": {"summary": "The works were compared with published values for 30 pairs. The 6 pairs of solid elements, whose values rest on estimated surface energies, were 0.27 J/m² off (root mean square), but the 24 of a metal on a carbide, nitride or boride, mostly measured as liquid drops and then raised by 28% (the median by which the solid metals' calculated surface energies exceed their liquids' measured surface tensions), were 1.3 J/m² too high on average, and their differences hardly beat predicting none (1.15 against 1.26 J/m²). The work functions of 41 faces, nearly all of elements, were 0.31 eV off, and 0.11 eV too low on average. Works between other compounds, and the distance, are unchecked. About a fifth of the library was added after this comparison: most of its magnets, ordered alloys and semimetals, every crystal of over 24 atoms, and those with Pr, Nd or a noble gas.", "properties": {"work of separation": {"bar": "missed, with an error in a change of 1.18 J/m², against a bar of 0.45 and 1.44 for predicting no change", "least_change_taken_as_resolved": "1.45 J/m²"}, "contact potential": {"bar": "missed, with an error in a change of 0.41 eV, against a bar of 0.30 and 0.82 for predicting no change", "least_change_taken_as_resolved": "0.45 eV"}}}, "warnings": ["Nothing tests how far the two crystals would react in time, or whether this interface could be grown. Other faces, endings or oxygen contents can give very different values."], "caution": "Some of these results are doubtful; see the notes after them.", "substrate": {"formula": "TiSe2", "space_group": "P-3m1", "lattice_lengths_A": [3.546, 3.546, 6.074], "face": "(0001)", "cells_in_the_ending": 1, "outer_planes_before_relaxing": "Se, Ti at 1.5 Å", "on_the_relaxed_bare_face": "each element's outermost atom lies at a depth of 0.0 Å for Se and 1.5 Å for Ti", "bare_work_function_eV": 5.51}, "film": {"formula": "Ga", "space_group": "Cmce", "lattice_lengths_A": [4.465, 7.564, 4.483], "face": "(111)", "cells_in_the_ending": 1, "outer_planes_before_relaxing": "Ga, Ga at 0.5 Å, Ga at 0.9 Å, Ga at 1.4 Å", "note": "The lattice lengths are the unstrained crystal's, and the bare levels the strained film's.", "bare_work_function_eV": 4.38}, "fit": "5 cells of Ga(111) on 12 of TiSe₂(0001), with [2-1-1] along [1-100], in 130.7 Å² and 152 atoms; the film is strained by +4.0% and −3.1% in the plane and +0.1% along its normal", "values": {"work_of_separation_J_per_m2": 0.83, "shortest_distance_across_A": 2.45, "contact_potential_eV": -1.13}, "standard_errors": {}, "definitions": {"work_of_separation_J_per_m2": "The energy to part the interface into two relaxed slabs, with the film still strained.", "shortest_distance_across_A": "The shortest distance between an atom of the substrate and one of the film.", "contact_potential_eV": "The film's work function less the substrate's, on the bare faces that join."}, "search": ["the learned potential PET-MAD, with D3's dispersion, relaxed 32 placings, and has a work of separation of 0.89 J/m² for this one", "TiSe₂ ends, before relaxing and in one cell of its face, in Se, Ti at 1.5 Å", "Ga ends, before relaxing and in one cell of its face, in Ga, Ga at 0.5 Å, Ga at 0.9 Å, Ga at 1.4 Å"], "other_endings": [], "bonding": "shortest distance across 2.45 Å (Ga–Se, the film's atom first); contacts within 1.17 times their covalent radii and 0.7 Å of both atoms' shortest: Ga–Se 6.1 per nm² at 2.45–2.71 Å", "structure": {"cell_A": [[0.0, 12.284, 0.0], [-10.638, -6.142, 0.0], [0.0, 0.0, 34.56]], "symbols": "Se Ti Se Se Ti Se Se Ti Se Se Ti Se Se Ti Se Se Ti Se Se Ti Se Se Ti Se Se Ti Se Se Ti Se Se Ti Se Se Ti Se Se Ti Se Se Ti Se Se Ti Se Se Ti Se Se Ti Se Se Ti Se Se Ti Se Se Ti Se Se Ti Se Se Ti Se Se Ti Se Se Ti Se Ga Ga Ga Ga Ga Ga Ga Ga Ga Ga Ga Ga Ga Ga Ga Ga Ga Ga Ga Ga Ga Ga Ga Ga Ga Ga Ga Ga Ga Ga Ga Ga Ga Ga Ga Ga Ga Ga Ga Ga Ga Ga Ga Ga Ga Ga Ga Ga Ga Ga Ga Ga Ga Ga Ga Ga Ga Ga Ga Ga Ga Ga Ga Ga Ga Ga Ga Ga Ga Ga Ga Ga Ga Ga Ga Ga Ga Ga Ga Ga", "substrate_atoms": 72, "positions_from_the_learned_potential_A": [[-7.09, -2.05, 6.77], [-8.87, -3.08, 8.29], [-8.87, -1.02, 9.81], [-7.06, -2.02, 12.75], [-8.9, -3.05, 14.18], [-8.86, -1.02, 15.77], [-3.55, -2.05, 6.77], [-5.33, 9.2, 8.29], [-5.32, -1.02, 9.81], [-3.54, 10.21, 12.75], [-5.32, -3.06, 14.27], [-5.31, -1.0, 15.84], [-5.32, 1.02, 6.77], [-7.1, -0.01, 8.29], [-7.1, 2.05, 9.81], [-5.32, 1.02, 12.75], [-7.11, 0.0, 14.27], [-7.09, 2.11, 15.85], [-7.09, 4.09, 6.77], [-8.87, 3.06, 8.29], [-8.87, 5.12, 9.81], [-7.1, 4.11, 12.72], [-8.86, 3.08, 14.25], [-8.88, 5.15, 15.78], [-1.78, 1.02, 6.77], [-3.55, -0.01, 8.29], [-3.55, 2.05, 9.81], [-1.79, 1.0, 12.73], [-3.57, -0.04, 14.22], [-3.55, 2.04, 15.73], [-3.55, 4.09, 6.77], [-5.33, 3.06, 8.29], [-5.32, 5.12, 9.81], [-3.56, 4.09, 12.76], [-5.38, 3.06, 14.23], [-5.34, 5.15, 15.74], [-5.32, 7.17, 6.77], [-7.1, 6.13, 8.29], [-7.1, -4.09, 9.81], [-5.32, 7.18, 12.78], [-7.16, 6.16, 14.22], [-7.13, -4.06, 15.78], [-8.87, -5.12, 6.77], [-0.01, 12.27, 8.29], [-0.0, 2.05, 9.81], [-8.87, -5.11, 12.69], [-10.61, 6.15, 14.21], [-10.63, -4.1, 15.75], [-0.0, 4.09, 6.77], [-1.78, 3.06, 8.29], [-1.78, 5.12, 9.81], [-0.0, 4.09, 12.67], [-1.73, 3.06, 14.19], [-1.73, 5.08, 15.76], [-1.78, 7.17, 6.77], [-3.55, 6.13, 8.29], [-3.55, 8.19, 9.81], [-1.76, 7.15, 12.72], [-3.5, 6.14, 14.23], [-3.51, 8.17, 15.8], [-8.87, 1.02, 6.77], [-0.01, 6.13, 8.29], [-0.0, 8.19, 9.81], [-8.83, 1.04, 12.73], [-10.6, -0.01, 14.19], [-10.59, 2.0, 15.8], [-0.0, 10.24, 6.77], [-1.78, 9.2, 8.29], [-1.78, -1.02, 9.81], [-10.63, 4.08, 12.73], [-1.75, 9.17, 14.23], [-1.76, 11.23, 15.77], [-4.4, -0.77, 27.79], [-0.45, 9.7, 27.66], [-0.41, -0.07, 27.49], [-2.87, 10.0, 26.63], [-0.83, 10.84, 25.16], [-5.66, -0.53, 24.94], [-3.49, -1.53, 24.21], [-1.77, 0.58, 23.8], [-3.94, 8.9, 22.39], [-2.26, -1.23, 21.83], [-0.08, 9.98, 21.25], [-4.85, -1.33, 20.97], [-2.89, -0.27, 19.43], [-9.72, 4.56, 18.68], [-5.41, -0.22, 18.42], [-1.52, 10.46, 18.19], [-0.14, 4.14, 27.79], [-6.83, -3.82, 27.66], [-6.79, -1.3, 27.49], [-9.25, -3.51, 26.63], [-7.22, -2.67, 25.16], [-1.4, 4.38, 24.94], [-9.87, -2.76, 24.21], [-8.15, -0.65, 23.8], [-10.29, -4.7, 22.37], [-8.67, -2.49, 21.82], [-6.45, -3.5, 21.32], [-0.57, 3.52, 21.0], [-9.39, -1.62, 19.28], [-5.53, -2.82, 18.92], [-1.25, 4.78, 18.4], [-7.87, -3.21, 18.11], [-2.27, 7.82, 27.79], [-8.96, -0.13, 27.66], [-8.92, 2.39, 27.49], [-0.74, 6.32, 26.63], [-9.34, 1.02, 25.16], [-3.53, 8.07, 24.94], [-1.36, 7.06, 24.21], [-10.28, 3.03, 23.8], [-1.78, 5.16, 22.4], [-0.14, 7.35, 21.82], [-8.6, 0.12, 21.24], [-2.73, 7.25, 21.06], [-0.9, 8.24, 19.39], [-7.65, 0.78, 18.79], [-3.36, 8.43, 18.42], [-10.04, 0.66, 18.09], [-8.65, 6.6, 27.79], [-4.7, 4.78, 27.66], [-4.66, 7.3, 27.49], [-7.12, 5.09, 26.63], [-5.09, 5.93, 25.16], [-9.91, -5.45, 24.94], [-7.74, 5.84, 24.21], [-6.03, 7.95, 23.8], [-8.18, 3.89, 22.36], [-6.55, 6.1, 21.86], [-4.32, 5.12, 21.35], [-9.11, 5.91, 20.97], [-7.16, 7.0, 19.44], [-3.4, 5.85, 18.95], [-9.7, -5.1, 18.65], [-5.76, 5.43, 18.17], [-6.53, 2.91, 27.79], [-2.58, 1.1, 27.66], [-2.53, 3.61, 27.49], [-4.99, 1.41, 26.63], [-2.96, 2.25, 25.16], [-7.78, 3.15, 24.94], [-5.62, 2.15, 24.21], [-3.9, 4.26, 23.8], [-6.09, 0.26, 22.37], [-4.42, 2.43, 21.85], [-2.19, 1.46, 21.32], [-6.99, 2.27, 20.92], [-4.97, 3.39, 19.46], [-1.25, 2.19, 18.83], [-7.51, 3.42, 18.52], [-3.65, 1.82, 18.18]], "relaxed_positions_A": [[-7.09, -2.05, 6.77], [-8.87, -3.08, 8.29], [-8.87, -1.02, 9.81], [-7.05, -2.02, 12.8], [-8.88, -3.04, 14.22], [-8.86, -1.03, 15.81], [-3.55, -2.05, 6.77], [-5.33, 9.2, 8.29], [-5.32, -1.02, 9.81], [-3.54, 10.2, 12.81], [-5.32, -3.06, 14.33], [-5.29, -1.01, 15.9], [-5.32, 1.02, 6.77], [-7.1, -0.01, 8.29], [-7.1, 2.05, 9.81], [-5.32, 1.02, 12.8], [-7.11, 0.03, 14.33], [-7.09, 2.11, 15.89], [-7.09, 4.09, 6.77], [-8.87, 3.06, 8.29], [-8.87, 5.12, 9.81], [-7.1, 4.11, 12.77], [-8.85, 3.09, 14.3], [-8.88, 5.15, 15.82], [-1.78, 1.02, 6.77], [-3.55, -0.01, 8.29], [-3.55, 2.05, 9.81], [-1.79, 0.99, 12.76], [-3.58, -0.05, 14.26], [-3.54, 2.04, 15.75], [-3.55, 4.09, 6.77], [-5.33, 3.06, 8.29], [-5.32, 5.12, 9.81], [-3.56, 4.09, 12.8], [-5.39, 3.06, 14.26], [-5.34, 5.13, 15.78], [-5.32, 7.17, 6.77], [-7.1, 6.13, 8.29], [-7.1, -4.09, 9.81], [-5.31, 7.18, 12.84], [-7.16, 6.16, 14.25], [-7.13, -4.06, 15.83], [-8.87, -5.12, 6.77], [-0.01, 12.27, 8.29], [-0.0, 2.05, 9.81], [-8.86, -5.11, 12.73], [-10.6, 6.15, 14.24], [-10.62, -4.09, 15.78], [-0.0, 4.09, 6.77], [-1.78, 3.06, 8.29], [-1.78, 5.12, 9.81], [0.01, 4.1, 12.7], [-1.71, 3.04, 14.21], [-1.71, 5.06, 15.79], [-1.78, 7.17, 6.77], [-3.55, 6.13, 8.29], [-3.55, 8.19, 9.81], [-1.76, 7.14, 12.76], [-3.5, 6.12, 14.27], [-3.49, 8.15, 15.85], [-8.87, 1.02, 6.77], [-0.01, 6.13, 8.29], [-0.0, 8.19, 9.81], [-8.82, 1.04, 12.77], [-10.58, -0.02, 14.22], [-10.59, 2.0, 15.84], [-0.0, 10.24, 6.77], [-1.78, 9.2, 8.29], [-1.78, -1.02, 9.81], [-10.63, 4.07, 12.77], [-1.73, 9.15, 14.26], [-1.74, 11.23, 15.79], [-4.4, -0.79, 27.82], [-0.45, 9.68, 27.69], [-0.41, -0.09, 27.52], [-2.87, 9.99, 26.66], [-0.84, 10.83, 25.19], [-5.66, -0.55, 24.97], [-3.49, -1.55, 24.25], [-1.78, 0.56, 23.83], [-3.94, 8.9, 22.4], [-2.31, -1.24, 21.85], [-0.1, 10.02, 21.38], [-4.86, -1.32, 20.95], [-2.86, -0.2, 19.49], [-9.73, 4.48, 18.74], [-5.39, -0.24, 18.47], [-1.55, 10.53, 18.19], [-0.15, 4.12, 27.82], [-6.84, -3.84, 27.69], [-6.79, -1.32, 27.52], [-9.25, -3.53, 26.66], [-7.22, -2.69, 25.19], [-1.4, 4.36, 24.97], [-9.88, -2.78, 24.25], [-8.16, -0.67, 23.83], [-10.28, -4.66, 22.39], [-8.72, -2.47, 21.8], [-6.49, -3.48, 21.42], [-0.6, 3.56, 20.96], [-9.33, -1.56, 19.28], [-5.53, -2.9, 18.99], [-1.23, 4.77, 18.45], [-7.89, -3.23, 18.15], [-2.28, 7.81, 27.82], [-8.97, -0.15, 27.69], [-8.92, 2.37, 27.52], [-0.74, 6.3, 26.66], [-9.35, 1.0, 25.19], [-3.53, 8.05, 24.97], [-1.37, 7.05, 24.25], [-10.29, 3.02, 23.83], [-1.78, 5.18, 22.4], [-0.18, 7.35, 21.83], [-8.62, 0.15, 21.34], [-2.74, 7.29, 21.01], [-0.83, 8.36, 19.44], [-7.65, 0.71, 18.84], [-3.33, 8.41, 18.47], [-10.07, 0.7, 18.13], [-8.66, 6.58, 27.82], [-4.71, 4.76, 27.69], [-4.67, 7.28, 27.52], [-7.13, 5.07, 26.66], [-5.09, 5.91, 25.19], [-9.92, -5.47, 24.97], [-7.75, 5.82, 24.25], [-6.03, 7.93, 23.83], [-8.16, 3.9, 22.38], [-6.57, 6.11, 21.87], [-4.34, 5.14, 21.44], [-9.12, 5.93, 21.0], [-7.12, 7.01, 19.48], [-3.42, 5.77, 18.99], [-9.7, -5.13, 18.73], [-5.79, 5.42, 18.19], [-6.53, 2.89, 27.82], [-2.58, 1.08, 27.69], [-2.54, 3.6, 27.52], [-5.0, 1.39, 26.66], [-2.97, 2.23, 25.19], [-7.79, 3.13, 24.97], [-5.62, 2.13, 24.25], [-3.9, 4.24, 23.83], [-6.07, 0.26, 22.39], [-4.44, 2.42, 21.87], [-2.19, 1.48, 21.42], [-7.0, 2.27, 20.93], [-4.95, 3.42, 19.51], [-1.26, 2.12, 18.84], [-7.5, 3.39, 18.56], [-3.68, 1.84, 18.19]], "largest_force_eV_per_A": 0.018}, "notes_on_the_results": {"warnings": ["TiSe₂ has few states at its Fermi level, which its faces, strain or doping can therefore move, and it's calculated without spin–orbit coupling."]}, "run_times": ["structure search with the learned potential PET-MAD and D3 (152 atoms): 234 s on 16 vCPUs (AMD EPYC).", "r²SCAN+rVV10 relaxation of a slab in our DFT code, 3 runs (72 to 152 atoms): 84 to 263 s each on 16 vCPUs (AMD EPYC).", "r²SCAN+rVV10 single point of a slab in our DFT code (152 atoms): 210 s on 60 vCPUs (AMD EPYC).", "r²SCAN+rVV10 single point of a slab in our DFT code, 2 runs (72 to 80 atoms): 110 to 137 s each on 16 vCPUs (AMD EPYC)."]}